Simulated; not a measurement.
{"film": "amorphous Ta₃N₅", "guest": "Au", "method": "Plane-wave PAW DFT in our DFT code, at Γ, in fixed periodic cells with one added atom of the guest. Many starts were proposed by a learned potential, and r²SCAN found every structure here, with a cutoff of 330 eV, coarse grids and a held total spin. Energies are single points at those structures, with a free spin and the program's search for lower electronic states, in r²SCAN, r²SCAN+rVV10 and PBEsol at 570 eV, and in HSE06 and DD-PBE0 at 510 eV. (The cutoffs are smooth, and the program's warnings quote their upper ends, 10% higher.) Another method may prefer another site, spin or path than r²SCAN's. DD-PBE0 is PBE0 with 1/ε∞ of exact exchange, here 0.11. A full shell with a wide gap was tested for a magnetic state only in r²SCAN. There is no spin–orbit coupling, and no thermal or zero-point term. A cell's highest filled and lowest empty Kohn–Sham levels are given where they lie at the guest, shifted for its images, which can put them outside the gap.", "cells": "The film is modelled by 5 periodic cells, with no surface, which were chosen from 8 for a low energy and a wide gap. They were quenched from the melt, with springs to keep hot anions from pairing: 3 by the learned potential NEP89, under 1 GPa, at a median of about 40 K/ps and 2 by the learned potential PET-MAD-S 1.6 at a median of about 300 K/ps. The learned potential PET-MAD-S 1.6 then annealed each briefly and kept whichever of 230 or more local disturbances lowered it, and r²SCAN+rVV10 relaxed it to zero stress. This record uses 2 of them.", "check_against_measurements": "We found no measured energy of solution or charge level to check these against. Ten ions' bonds in silica, two silicate glasses and As₂Se₃ were a mean of 3.7% from those in X-ray absorption, and mostly too long, which missed our mark of 3%. The measured ions have compensating charges nearby, which these lack, and six are in a glass of another composition.", "known_errors": "Cells scatter by a median 0.14 eV, and in 10 trials another seed's first search moved the stablest energy by a mean of 0.15 eV (each about 6% of a typical one), and at worst by 0.65 eV. In cells four times as large, 9 energies at charge +1 moved by a mean of 0.02 eV (about 1%), 16 at +2 by 0.10 eV (2%), and 10 at higher charges by 0.25 eV (5%), and at worst by 0.53 eV. About a tenth of charged sites have a potential that is centred away from the guest, and can be further off. VASP's r²SCAN, at the same structures, differed from 21 energies of solution by a mean of 0.04 eV (1.5%). A search twice as hard found a site over 0.1 eV lower for 16 of 81 charges, and ended that much higher for 3. Real films have rarer and deeper sites, and other defects, than a few small cells do, and their density may differ.", "film_alone": {"atoms_in_a_cell": {"N": 70, "Ta": 42}, "density_g_per_cm3": 10.28, "r²SCAN_permittivity_at_Γ_as_a_median_of_three_cells": {"static": 42.15, "optical": 8.98}, "gap_at_Γ_eV": {"r²SCAN": 1.71, "r²SCAN+rVV10": 1.7, "PBEsol": 1.41, "HSE06": 2.33, "DD-PBE0": 2.14}}, "definitions": "An energy of solution is that of moving one atom from its own crystal (fcc Au, relaxed in each semilocal method on a dense mesh), or from the vacuum, to the lowest site found in a cell. Any electrons go to or from the middle of that method's gap. A real contact sets another Fermi level, and each eV higher adds the charge × 1 eV, so a negative energy needn't mean that the metal dissolves. A charge is the whole cell's, and needn't be the guest's oxidation state. Its images are corrected by Kumagai and Oba's scheme. Charges from −1 to +3 were tried. A learned potential relaxed over 100 starts in a cell, in its voids and its bonds, and at each charge r²SCAN relaxed the lowest few and some others. The guest replaces no atom, so a slow reaction with the film could end lower. A charge has values only if r²SCAN leaves no loose electron, hole or spin in the film in at least half of the cells, though the film's own bonds may take up or give a pair of electrons. A level under 0 or over the gap lies in a band. Two of the film's atoms count as bonded up to 0.33 Å over their covalent radii's sum, unless both are Si, Ge, B or P and they share two or more N, O or C neighbours. A bond is listed as broken or made only if their distance also changes by over 0.5 Å, and a metal's contacts with metals, Si or Ge aren't listed.", "stablest_charge_at_mid-gap": {"r²SCAN": "+1", "r²SCAN+rVV10": "+1", "PBEsol": "+1", "HSE06": "+1", "DD-PBE0": "+1"}, "its_mean_energy_of_solution_eV": {"from_its_crystal": {"r²SCAN": 0.17, "r²SCAN+rVV10": -0.02, "PBEsol": 0.02}, "from_the_free_atom": {"r²SCAN": -3.25, "r²SCAN+rVV10": -3.84, "PBEsol": -3.71, "HSE06": -2.79, "DD-PBE0": -2.72}}, "references'_moments_μB": {"the_free_atom": 1.0}, "mean_charge_levels_over_the_valence_edge_eV": {"r²SCAN": {"+3/+1": 0.66}, "r²SCAN+rVV10": {"+3/+1": 0.67}, "PBEsol": {"+3/+1": 0.62}, "HSE06": {"+3/+1": 1.13}, "DD-PBE0": {"+3/+1": 1.01}}, "methods_agree_on": {"the_stablest_charge": true, "the_sign_from_its_crystal": false, "the_sign_from_the_free_atom": true}, "by_charge": {"+1": {"mean_from_its_crystal_eV": {"r²SCAN": 0.17, "r²SCAN+rVV10": -0.02, "PBEsol": 0.02}, "mean_from_the_free_atom_eV": {"r²SCAN": -3.25, "r²SCAN+rVV10": -3.84, "PBEsol": -3.71, "HSE06": -2.79, "DD-PBE0": -2.72}, "r²SCAN_lowest_sites": {"cell 1": {"from_its_crystal_eV": -0.17, "charge_correction_in_that_eV": 0.03, "film's_bonds_changed": "none", "neighbours_Å": "N 2.05, N 2.07", "guest's_Bader_charge_e": 0.34, "cell's_moment_μB": 0, "atoms_within_3.6_Å_of_the_guest_xyz": "N -1.02 -1.13 1.37; N 1.37 0.78 -1.34; Ta -0.18 -2.78 0.67; Ta 2.37 -1.00 -1.34; N 0.81 2.95 0.57; N 1.30 -2.63 -1.07; N -2.17 1.87 -1.26; N -2.91 -0.84 -1.01; N 1.52 -2.10 1.91; N 1.85 0.81 2.57; N -1.51 -2.93 -0.92; N -2.88 1.03 1.63; Ta 2.06 2.71 -0.97; Ta -3.44 0.86 -0.24; Ta -1.92 -0.35 2.98"}, "cell 2": {"from_its_crystal_eV": 0.52, "charge_correction_in_that_eV": 0.01, "film's_bonds_changed": "none", "neighbours_Å": "N 2.08, N 2.11, N 2.44, N 2.65, Ta 2.82", "guest's_Bader_charge_e": 0.24, "cell's_moment_μB": 0, "atoms_within_3.6_Å_of_the_guest_xyz": "N 0.95 0.79 1.68; N -1.01 -0.31 -1.83; N 1.48 1.17 -1.54; N 0.13 -2.61 -0.43; Ta -2.57 1.01 0.58; Ta -0.51 1.61 -2.32; Ta -2.05 -2.00 -0.70; N -2.20 0.07 2.25; N 1.51 -2.30 1.80; N -2.21 2.13 -1.38; N 2.68 -1.46 -1.44; N -1.64 2.72 1.19; N -3.32 -0.38 -0.67; Ta 2.76 1.62 1.16; Ta -0.68 1.92 2.83; Ta 1.55 -0.73 3.05"}}}, "+3": {"mean_from_its_crystal_eV": {"r²SCAN": 0.56, "r²SCAN+rVV10": 0.34, "PBEsol": 0.19}, "mean_from_the_free_atom_eV": {"r²SCAN": -2.87, "r²SCAN+rVV10": -3.48, "PBEsol": -3.54, "HSE06": -2.72, "DD-PBE0": -2.6}, "r²SCAN_lowest_sites": {"cell 1": {"from_its_crystal_eV": -0.01, "charge_correction_in_that_eV": 0.12, "film's_bonds_changed": {"made": {"Ta–N": 2, "N–N": 1}}, "neighbours_Å": "N 2.06, N 2.08", "guest's_Bader_charge_e": 0.36, "cell's_moment_μB": 0, "atoms_within_3.6_Å_of_the_guest_xyz": "N -0.99 -1.14 1.40; N 1.34 0.79 -1.37; Ta 2.36 -1.01 -1.29; Ta -0.15 -2.79 0.72; N -2.09 1.79 -1.22; N 1.24 -2.58 -1.05; N 0.95 2.86 0.61; N -2.93 -0.88 -0.99; N 1.55 -2.11 1.93; N 1.89 0.80 2.61; N -1.54 -2.94 -0.87; Ta -3.37 0.82 -0.19; N -2.88 0.99 1.72; Ta -1.87 -0.37 3.02; Ta 2.24 2.61 -0.94"}, "cell 2": {"from_its_crystal_eV": 1.14, "charge_correction_in_that_eV": 0.11, "film's_bonds_changed": {"broken": {"Ta–N": 5}, "made": {"Ta–N": 9}}, "neighbours_Å": "N 1.98, N 2.00, N 2.03, N 2.12", "guest's_Bader_charge_e": 0.93, "cell's_moment_μB": 0, "atoms_within_3.6_Å_of_the_guest_xyz": "N 1.85 -0.66 0.23; N 1.15 1.60 -0.38; N -0.85 -1.74 0.60; N -1.89 0.85 -0.45; N 0.14 0.21 -3.06; N 0.43 1.31 2.76; Ta 2.96 0.78 -0.76; Ta -2.87 -1.39 0.48; Ta 2.03 -2.42 0.97; Ta -1.67 -0.70 -2.85; Ta -1.46 2.55 -1.68; N 0.95 -1.81 2.72; Ta -2.93 1.59 1.26"}}}}, "charges_with_no_value": {"−1": "In r²SCAN an electron lies in the film, away from the guest, in most or all of the cells.", "0": "In r²SCAN an electron lies in the film, away from the guest, in most or all of the cells.", "+2": "In r²SCAN a hole lies in the film, or in a new bond between its anions, in most or all of the cells."}, "notes_on_the_results": {"doubts": ["At charge +3 in cell 1, in r²SCAN, r²SCAN+rVV10, PBEsol, HSE06 and DD-PBE0, a hole lies in the film, or in a new bond between its anions."]}, "run_times": ["the guest's starting places, by geometry alone, 2 runs: 7 s each on 4 vCPUs (AMD EPYC 9755).", "relaxations with a learned potential, and not DFT, 20 runs (113 atoms): 4 to 17 s each on one shared H100.", "relaxations at each charge, in r²SCAN at the searches' cutoff, in our DFT code, 2 runs (113 atoms): 69 to 108 s each on one H100.", "single points in r²SCAN, then r²SCAN+rVV10, then PBEsol, with the search for lower states, in our DFT code, 6 runs (112 to 113 atoms): 168 to 507 s each on 8 vCPUs (AMD EPYC, AMD EPYC 9755).", "single points in HSE06, then DD-PBE0, with the search for lower states, in our DFT code, 2 runs (112 atoms): 21 to 22 s each on one H200.", "single points in HSE06, then DD-PBE0, with the search for lower states, in our DFT code, 4 runs (113 atoms): 19 to 44 s each on one H100.", "relaxations of the film with the guest taken out, in r²SCAN at the searches' cutoff, in our DFT code, 2 runs (112 atoms): 190 to 377 s each on 4 vCPUs (AMD EPYC 9755).", "single points in r²SCAN, with the search for lower states, in our DFT code (112 atoms): 389 s on 8 vCPUs (AMD EPYC 9755).", "the free atom in r²SCAN, in our DFT code (1 atoms): 26 s on 8 vCPUs (AMD EPYC).", "the free atom in r²SCAN+rVV10, in our DFT code (1 atoms): 33 s on 8 vCPUs (AMD EPYC).", "the free atom in PBEsol, in our DFT code (1 atoms): 16 s on 8 vCPUs (AMD EPYC).", "the free atom in HSE06, in our DFT code (1 atoms): 22 s on 8 vCPUs (AMD EPYC).", "the free atom in DD-PBE0, in our DFT code (1 atoms): 27 s on 8 vCPUs (AMD EPYC 9755).", "the guest's own crystal, relaxed in r²SCAN, in our DFT code (1 atoms): 10 s on 8 vCPUs (AMD EPYC).", "the guest's own crystal, relaxed in r²SCAN+rVV10, in our DFT code (1 atoms): 11 s on 8 vCPUs (AMD EPYC).", "the guest's own crystal, relaxed in PBEsol, in our DFT code (1 atoms): 8 s on 8 vCPUs (AMD EPYC)."]}